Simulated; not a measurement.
{"formula": "InSb", "space_group": "P6_3mc", "property": "piezoelectric response", "method": {"name": "r²SCAN+rVV10, from the Berry phases and stresses of strained cells, the Born charges and the vibrations at Γ, at 0 K, with the response to a field in r²SCAN", "program": "dft", "known_error": "In our tests of r²SCAN on three crystals like wurtzite, d₃₃ was 2 to 20% from the measured one, and a soft crystal's coefficients, or those whose electrons' and atoms' parts largely cancel, can be much further off."}, "notes": ["The coefficients are the independent ones of one domain, in Voigt's notation, with x along a and y in the plane of a and b. e is for a held strain, and d for a free crystal.", "The values leave out spin–orbit coupling.", "The remaining notes are on the crystal's structure and ground state.", "A real form can lie above another if it is made at high pressure or temperature. DFT can also misrank two forms, as r²SCAN puts rutile above anatase, and hcp Co above bcc.", "With spin–orbit coupling a gap in r²SCAN+rVV10 is usually too narrow, so it needn't be nearer the real one than the gap without."], "caution": "Some of these results are doubtful; see the notes after them.", "structure": {"cell": {"a": 4.598, "c": 7.575}, "sites": [["In", "2b", "1/3", "2/3", 0], ["Sb", "2b", "1/3", "2/3", 0.3738]], "relaxed_in": "r²SCAN+rVV10", "starting_structure": "a calculated one from the Materials Project"}, "values": {"largest_longitudinal_e_C_per_m2": null, "largest_longitudinal_d_pC_per_N": null, "largest_shear_d_pC_per_N": null, "size_of_hydrostatic_d_pC_per_N": null, "largest_longitudinal_g_mV_m_per_N": null, "largest_thickness_coupling_k2_percent": null, "largest_shear_thickness_coupling_k2_percent": null, "largest_clamped_film_e31f_C_per_m2": null, "largest_harvesting_figure_GPa": null, "e_C_per_m2": null, "d_pC_per_N": null}, "ground_state": {"method": "r²SCAN+rVV10", "program": "dft", "energy_above_hull_meV_per_atom": 9, "magnetic_order": "none"}, "notes_on_the_results": {"notes": ["The numbers that follow are only as calculated, and are too unsure to count as results. In r²SCAN+rVV10 the least direct gap is only 0.13 eV, which is too small for us to rely on the response to a field.", "Piezoelectric stress coefficients, with x along a and y in the plane of a and b: e₁₅ = 0.11, e₃₁ = −0.02 and e₃₃ = −0.17 C/m². Strain coefficients, for a free crystal, as calculated but too unsure to count: d₁₅ = 6.2, d₃₁ = 0.2 and d₃₃ = −2.0 pC/N.", "Elastic constants, with the atoms free and no field: C₁₁ = 77.9, C₁₂ = 33.9, C₁₃ = 23.9, C₃₃ = 92.4 and C₄₄ = 17.7 GPa.", "The longitudinal e is largest in size along c, at −0.17 C/m². Of that, −0.84 comes from the electrons with the atoms held, and +0.67 from the atoms' shifts, which follow the vibration at 177 cm⁻¹ (51% In and 49% Sb, by kinetic energy).", "A plate's most nearly longitudinal thickness vibration has a coupling k² of up to 0.2%, with the plate's normal along c. Along it, the static permittivity with the cell held is 17.1, and the stiffness against stretching is 92 GPa. A shear thickness vibration's k² is up to 0.5%, with the normal along any direction normal to c.", "In a film that its substrate holds in the plane, the transverse coefficient e₃₁,f, which is the charge on its faces for a stretch in the plane, is up to 0.18 C/m² in size, with the film's normal along any direction 62° from c. The harvesting figure e₃₁,f²/ε is up to 0.2 GPa, with the normal along any direction 62° from c, where the film's relative permittivity is 16.7.", "In size, the largest longitudinal d is 2.2 pC/N, along any direction 60° from c. The largest voltage coefficient g of a plate with electrodes on its faces, which is d over the free crystal's permittivity, both along its normal, is 14.6 mV m/N, along any direction 60° from c. The largest shear coefficient of any cut is 6.2 pC/N in size, with the field along any direction normal to c, and the shear in a plane that contains the field. The hydrostatic coefficient, which is the polarisation that an equal pressure on all sides gives, is 1.6 pC/N in size. For a field along the polar axis, in whichever sense gives the larger result, the least of the three principal strain coefficients is −0.2 pC/N. That is no further from zero than its error of 0.8 pC/N, so its sign isn't settled.", "The electrons' and the atoms' parts largely cancel, so e and the figures that follow from it are rough.", "The remaining notes are on the crystal's structure and ground state.", "The crystal lies 9 meV per atom above another structure of this formula, a measured one (COD 1538815) in space group F-43m.", "In r²SCAN+rVV10, a gap as narrow as this crystal's is often half the real one, or less."]}, "run_times": {"this_property": ["r²SCAN+rVV10 finite-difference Γ-point phonons with their ground state (4 atoms, 320 k-points): 27 s on 16 vCPUs (AMD EPYC).", "r²SCAN DFPT permittivity and Born charges with their ground state (4 atoms, 320 k-points, 3,240-point k-mesh for the field's response in a reduced basis): 4.2 min on 4 vCPUs (AMD EPYC).", "r²SCAN+rVV10 single point with Berry-phase polarisation, 5 runs (4 atoms, 600 k-points): 25 to 62 s each on 4 vCPUs (AMD EPYC), summing to 3.5 min.", "Together these used 38 vCPU-minutes."]}}